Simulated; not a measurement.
{"formula": "Au8Ga2Si", "space_group": "C2/m", "property": "electric field gradients and quadrupole couplings", "method": {"name": "r²SCAN", "program": "dft", "known_error": "These runs use's own PAW data, which differ from the ground state's."}, "notes": ["The gradients are for atoms at rest. Vzz is the tensor's principal value of largest size. A coupling is the size of eQVzz/h, for the isotope's tabulated quadrupole moment Q (Stone, IAEA, INDC(NDS)-0833, 2021). A site's number counts its element's sites in the structure's order.", "Spin–orbit coupling is left out, which can move the gradients at and beside Au. In our tests it moved some heavy elements' by next to nothing, and Bi's in Bi₂Se₃ by over half."], "caution": "Some of these results are doubtful; see the notes after them.", "structure": {"cell": {"a": 16.565, "b": 3.583, "c": 6.825, "beta": 101.91}, "sites": [["Au", "4i", 0.0914, 0, 0.5616], ["Au", "4i", 0.1512, 0, 0.9771], ["Au", "4i", 0.2797, 0, 0.3124], ["Au", "4i", 0.4926, 0, 0.7411], ["Ga", "4i", 0.3358, 0, 0.7194], ["Si", "2a", 0, 0, 0]], "relaxed_in": "r²SCAN", "starting_structure": "a calculated one from the Alexandria database"}, "values": {"sites": {"Au1": {"Vzz_1e21_V_per_m2": -11.9, "asymmetry": 0.47, "Vzz_axis": "at 42° to its shortest bond (to Au)", "isotope": "197Au", "quadrupole_coupling_size_MHz": 157, "highest_NQR_line_MHz": 81.3}, "Au2": {"Vzz_1e21_V_per_m2": -21.4, "asymmetry": 0.39, "Vzz_axis": "towards a neighbouring Au", "isotope": "197Au", "quadrupole_coupling_size_MHz": 284, "highest_NQR_line_MHz": 145}, "Au3": {"Vzz_1e21_V_per_m2": -17.3, "asymmetry": 0.47, "Vzz_axis": "at 51° to its shortest bond (to Ga)", "isotope": "197Au", "quadrupole_coupling_size_MHz": 229, "highest_NQR_line_MHz": 119}, "Au4": {"Vzz_1e21_V_per_m2": -4.62, "asymmetry": 0.59, "Vzz_axis": "at 48° to its shortest bond (to Si)", "isotope": "197Au", "quadrupole_coupling_size_MHz": 61.1, "highest_NQR_line_MHz": 32.3}, "Ga": {"Vzz_1e21_V_per_m2": -3.3, "asymmetry": 0.39, "isotope": "69Ga", "quadrupole_coupling_size_MHz": 13.7, "highest_NQR_line_MHz": 7.0}, "Si": {"Vzz_1e21_V_per_m2": 2.65, "asymmetry": 0.68}}}, "ground_state": {"method": "r²SCAN", "program": "dft", "energy_above_hull_meV_per_atom": 61, "magnetic_order": "none"}, "notes_on_the_results": {"notes": ["At Au4, a coarser mesh of k-points changes the gradient by 9%.", "By Löwdin's projections in the DFT code, Au1's d orbitals hold 9.73 electrons, and dxy + dx²−y² − (dxz + dyz)/2 − dz² is +0.01, with z along the axis of Vzz; Au2's d orbitals hold 9.66 electrons, and dxy + dx²−y² − (dxz + dyz)/2 − dz² is +0.02, with z along the axis of Vzz; Au3's d orbitals hold 9.66 electrons, and dxy + dx²−y² − (dxz + dyz)/2 − dz² is +0.04, with z along the axis of Vzz. These counts move charge from anions to cations, so they compare only between sites with like neighbours, and to about 0.03 electron. A positive imbalance makes Vzz more positive, but uneven p orbitals, which aren't counted, often outweigh it.", "The gradient at Au1, Au2, Au3 and Au4 is less sure than the known error says. Those of linear gold(I) were 11 to 38% too small, and those of square-planar gold(III) up to 1.9 mm/s off, most of all where the measured one is near zero.", "At Ga and Si, a coarser mesh of k-points may change the gradient by up to a quarter, or by 0.04 × 10²¹ V/m² where it is small.", "The remaining notes are on the crystal's structure and ground state.", "Started from a learned potential's guess instead, DFT relaxes the crystal into another form, with space group C2/m and 17.99 Å³ per atom, which is 22 meV per atom lower, and which the energy above the hull doesn't count."]}, "run_times": {"this_property": ["r²SCAN single point with electric field gradients (11 atoms, 1,080 k-points): 20 s on 16 vCPUs (Intel Xeon).", "r²SCAN single point with electric field gradients on a coarser k-mesh as a check (11 atoms, 450 k-points): 40 s on 4 vCPUs (Intel Xeon).", "r²SCAN single point (11 atoms, 450 k-points): 27 s on 16 vCPUs (Intel Xeon).", "Together these used 15 vCPU-minutes."]}}